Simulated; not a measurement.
{"formula": "NH4LiSO4", "space_group": "Pna2_1", "property": "surface energy and band edges", "of": {"face": "(1 1 0)", "termination": "H, with H (out of 3 H) at 0.47 Å, N (out of N2LiS) at 0.72 Å, H (out of HO) at 0.82 Å, half a plane of H at 1.62 Å, O at 2.17 Å, half a plane of H at 2.50 Å, O at 3.26 Å, O (out of HO) at 3.36 Å, NLiS (out of N2LiS) at 3.50 Å, 2 H (out of 3 H) at 3.74 Å, 2 O at 3.96 Å, H at 4.07 Å and SO at 4.46 Å beneath it as cut"}, "method": {"name": "r²SCAN on a slab", "program": "dft"}, "notes": ["The cut isn't flat, but goes round some atoms.", "The cut breaks 3.0 Li–O (1.90 Å) bonds per nm², besides 9.0 H···O (1.81 to 2.30 Å) hydrogen bonds, for the two new faces together.", "The slab is bare and stoichiometric. A learned potential (PET-OMat) chose its cut and starting positions, from which r²SCAN relaxed it.", "The remaining notes are on the crystal's structure and ground state.", "The gap in r²SCAN is typically 20 to 30% too narrow, by our tests."], "caution": "Some of these results are doubtful; see the notes after them.", "values": {"surface_energy_J_per_m2": null, "ionisation_energy_eV": null, "electron_affinity_eV": null}, "structure": {"cell": {"a": 8.744, "b": 9.087, "c": 5.27}, "sites": [["Li", "4a", 0.1827, 0.0876, 0], ["N", "4a", 0.0037, 0.279, 0.4853], ["H", "4a", 0.0089, 0.8229, 0.9063], ["H", "4a", 0.0305, 0.2682, 0.6732], ["H", "4a", 0.093, 0.333, 0.3957], ["H", "4a", 0.0961, 0.6615, 0.9604], ["S", "4a", 0.203, 0.919, 0.4974], ["O", "4a", 0.035, 0.9091, 0.4973], ["O", "4a", 0.2303, 0.2825, 0.8949], ["O", "4a", 0.2422, 0.4426, 0.2619], ["O", "4a", 0.2479, 0.5461, 0.8393]], "relaxed_in": "r²SCAN", "starting_structure": "a calculated one from the Materials Project", "slab": {"atoms": 88, "thickness_A": 12.6, "surface_cell": {"a": 5.27, "b": 12.61, "gamma": 90.0}}}, "ground_state": {"method": "r²SCAN", "program": "dft", "energy_above_hull_meV_per_atom": 0, "magnetic_order": "none"}, "notes_on_the_results": {"notes": ["More than 3.5 Å below the face, neighbouring atoms move 1.7 Å against each other as the slab relaxes, so it may no longer be a piece of this crystal. So its figures are unreliable, and none is given as a value."], "on_the_method": {"known_error": "None applies, since it gives no value."}}, "run_times": {"this_property": ["The learned potential PET-OMat, first guess at the structure, which DFT may not use (44 atoms): 18 s on 4 vCPUs (AMD EPYC).", "The learned potential PET-OMat, screening and relaxations of candidate slabs, 4 runs: from 4.0 min (at most 128 atoms, 1 face) to 20 min (at most 200 atoms, 9 faces) on 16 vCPUs (AMD EPYC), summing to 37 min.", "r²SCAN relaxation in a fixed cell, 6 runs (8 k-points, cell with vacuum): from 38 s (88 atoms, 7 steps) to 2.2 min (132 atoms, 9 steps) on 16 vCPUs, summing to 8.7 min.", "r²SCAN single point, 8 runs (cell with vacuum): from 9 s (88 atoms, 3 k-points) to 59 s (132 atoms, 8 k-points) on 16 vCPUs, summing to 4.0 min.", "r²SCAN single point, 3 runs (44 atoms): from 31 s to 37 s (both of those: 36 k-points) on 4 vCPUs (Intel Xeon), summing to 1.7 min.", "r²SCAN single point with band energies, 2 runs (132 atoms, cell with vacuum): 82 s (8 k-points, bands at 18 k-points) and 2.6 min (12 k-points, bands at 29 k-points) on 16 vCPUs (Intel Xeon).", "r²SCAN single point with band energies, 2 runs (44 atoms, bands at 1 k-point): 21 s (16 k-points) and 24 s (18 k-points) on 4 vCPUs (Intel Xeon).", "HSE06 single point, 3 runs: from 35 s (44 atoms, 18 k-points) to 2.3 min (88 atoms, 6 k-points, cell with vacuum) on 16 vCPUs, summing to 4.3 min.", "Together these used 16 vCPU-hours.", "These runs were for 4 cuts of its faces together."]}}